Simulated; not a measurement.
{"formula": "Sc2V2O7", "space_group": "P-1", "property": "surface energy and band edges", "of": {"face": "(1 0 0)", "termination": "O, with O at 0.16 Å and Sc at 0.58 Å beneath it as cut"}, "method": {"name": "r²SCAN+U (U = 1 eV on V) on a slab", "program": "dft", "known_error": "Magnets with a gap are untested, and on ten faces of other crystals ionisation energies were on average 0.8 eV too low in r²SCAN and 0.4 eV off in HSE06, and up to 1.7 and 1.1 too low. No slab in those tests had a U."}, "notes": ["The slab was started in the crystal's magnetic order, and no other was tried at the face.", "The moments are sizes, for each element's outermost atoms, however deep those lie. Each is within a sphere whose radius is about 0.4 of its atom's shortest bond, so a change in that bond at the face changes the value by that alone.", "The cut breaks 14.5 Sc–O (2.14 to 2.16 Å) and 7.2 V–O (2.15 to 2.25 Å) bonds per nm², for the two new faces together.", "The slab is bare and stoichiometric. A learned potential (PET-OMat) chose its cut and starting positions, from which r²SCAN+U relaxed it, with its middle held. A reconstruction may have been missed.", "The remaining notes are on the crystal's structure and ground state.", "The crystal's structure is within 0.1 Å of space group C2/m.", "r²SCAN+U can choose the wrong magnetic order, or give one to a crystal that really has none.", "A U can give moments to a compound with one d electron that really has none, as it does the metal SrVO₃, and VO₂, whose ions really pair.", "With a U, an order of the d orbitals can distort a crystal far more than it really does."], "caution": "Some of these results are doubtful; see the notes after them.", "values": {"surface_energy_J_per_m2": 1.11, "ionisation_energy_eV": 4.37, "electron_affinity_eV": 3.65, "gap_at_face_eV": 0.72, "tensile_surface_stress_averaged_over_directions_N_per_m": 1.7, "outer_atoms_move_out_from_slab_middle_A": {"O": -0.01}, "moment_within_spheres_of_topmost_atoms_μB": {"V": 0.22}, "their_moment_within_spheres_in_the_crystal_μB": {"V": 0.78}}, "structure": {"cell": {"a": 5.447, "b": 7.076, "c": 7.827, "alpha": 86.2, "beta": 80.23, "gamma": 70.53}, "sites": [["Sc", "2i", 0.1848, 0.3424, 0.3426], ["Sc", "2i", 0.1885, 0.8442, 0.844], ["V", "2i", 0.2446, 0.8229, 0.4329], ["V", "2i", 0.2501, 0.3244, 0.9248], ["O", "2i", 0.0671, 0.0802, 0.3502], ["O", "2i", 0.0769, 0.5773, 0.8485], ["O", "2i", 0.0999, 0.6301, 0.4247], ["O", "2i", 0.1058, 0.1284, 0.9308], ["O", "2i", 0.44, 0.2981, 0.0982], ["O", "2i", 0.446, 0.8003, 0.5975], ["O", "2i", 0.4974, 0.7522, 0.2502]], "relaxed_in": "r²SCAN+U (U = 1 eV on V)", "starting_structure": "a calculated one from the Materials Project", "slab": {"atoms": 176, "thickness_A": 20.3, "surface_cell": {"a": 7.08, "b": 15.65, "gamma": 93.8}}}, "ground_state": {"method": "r²SCAN+U", "program": "dft", "energy_above_hull_meV_per_atom": 17, "magnetic_order": "ferromagnetic", "kind_of_order_is_decided_in_this_method": false}, "notes_on_the_results": {"notes": ["A calculation of the band edges in HSE06 failed.", "In the slab's middle, the orbitals that have a U started from the crystal's own filling. Near its faces they went on from a thinner slab's, which had started from that too. The free atoms were slightly shaken. Some or all of the outer V ions ended in another filling than the crystal's. The outer ions' other fillings weren't searched, and one may lie lower.", "Another cut of this face gives 1.17 J/m².", "The remaining notes are on the crystal's structure and ground state.", "The crystal's relaxation began in space group C2/m with 11 atoms in the primitive cell, and didn't keep that symmetry.", "Learned potentials relaxed some other structures of this formula and put them higher, and DFT didn't calculate them, so one may still be lower."]}, "run_times": {"this_property": ["The learned potential PET-OMat, first guess at the structure, which DFT may not use (44 atoms): 13 s on 4 vCPUs (AMD EPYC).", "The learned potential PET-OMat, screening and relaxations of candidate slabs, 5 runs: from 10 s (at most 96 atoms) to 17 min (at most 200 atoms, 10 faces) on 16 vCPUs (AMD EPYC), summing to 26 min.", "r²SCAN+U relaxation in a fixed cell, 8 runs (spin-polarised): from 3.4 min (44 atoms, 56 k-points, 7 steps) to 29 min (88 atoms, 9 k-points, cell with vacuum, 21 steps) on 16 vCPUs (AMD EPYC), summing to 88 min.", "r²SCAN+U relaxation in a fixed cell, 5 runs (spin-polarised, cell with vacuum): from 6.8 min (132 atoms, 8 k-points, 9 steps) to 14 min (176 atoms, 8 k-points, 7 steps) on 32 vCPUs (AMD EPYC), summing to 53 min.", "r²SCAN+U single point, 19 runs (spin-polarised): from 43 s (44 atoms, 60 k-points) to 13 min (132 atoms, 12 k-points, cell with vacuum) on 16 vCPUs, summing to 88 min.", "r²SCAN+U single point with band energies, 6 runs (spin-polarised): from 12 s (22 atoms, 30 k-points, bands at 1 k-point) to 20 min (176 atoms, 8 k-points, bands at 17 k-points, cell with vacuum) on 16 vCPUs (AMD EPYC), summing to 57 min.", "HSE06 single point with band energies (22 atoms, 30 k-points, bands at 5 k-points, spin-polarised): 89 s on 16 vCPUs (AMD EPYC).", "HSE06 single point, 2 runs (88 atoms, spin-polarised, cell with vacuum): 2.2 h (4 k-points) and 2.8 h (6 k-points) on 32 vCPUs (AMD EPYC).", "HSE06 single point, out of memory, 2 runs (132 atoms, 6 k-points, spin-polarised, cell with vacuum): 73 to 93 s each on 16 vCPUs (AMD EPYC).", "Together these used 258 vCPU-hours.", "These runs were for 6 cuts of its faces together."]}}